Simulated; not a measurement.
{"formula": "Mg4CuAu5", "space_group": "P4/mmm", "property": "plasma frequency and Fermi velocity", "method": {"name": "r²SCAN", "program": "The DFT code and BoltzTraP2 26.3.1", "known_error": "In our tests on 28 metals, its plasma frequencies missed the measured ones by 13% in the median and were mostly too high, most of all in the magnets Fe and FeSn, at 1.7 and 2.6 times the measured."}, "notes": ["BoltzTraP2 interpolated the bands from 795 irreducible k-points. The sums over the Fermi surface are at 300 K, without spin–orbit coupling. The plasma frequency is Drude's, unscreened. All electrons are taken to have one mean free path λ, which isn't calculated. Correlations that make electrons heavier are left out."], "structure": {"cell": {"a": 3.247, "c": 15.975}, "sites": [["Mg", "2g", 0, 0, 0.1888], ["Mg", "2g", 0, 0, 0.3965], ["Cu", "1a", 0, 0, 0], ["Au", "1d", 0.5, 0.5, 0.5], ["Au", "2h", 0.5, 0.5, 0.0901], ["Au", "2h", 0.5, 0.5, 0.2928]], "relaxed_in": "r²SCAN", "starting_structure": "a calculated one from the Alexandria database"}, "values": {"plasma_frequency_eV": 7.77, "rms_fermi_velocity_1e5_m_per_s": 12.2, "resistivity_times_mean_free_path_1e-16_ohm_m2": 10.3, "lowest_plasma_frequency_eV": 7.5, "highest_plasma_frequency_eV": 7.91, "resistivity_times_mean_free_path_along_best_axis_1e-16_ohm_m2": 9.76, "resistivity_times_mean_free_path_along_worst_axis_1e-16_ohm_m2": 11.7}, "ground_state": {"method": "r²SCAN", "program": "dft", "energy_above_hull_meV_per_atom": 11, "magnetic_order": "none"}, "notes_on_the_results": {"notes": ["The plasma frequency is 7.91 eV in the ab plane and 7.50 along c, with a root mean square of 7.77. On their own k-mesh, these sums have 0.26 states per eV and atom at the Fermi level.", "The resistivity times λ is 9.76 × 10⁻¹⁶ Ω m² in the ab plane and 11.7 along c, with a harmonic mean of 10.3."]}, "run_times": {"this_property": ["r²SCAN single point with band energies (10 atoms, 288 k-points, bands at 56 k-points): 24 s on 4 vCPUs (AMD EPYC).", "r²SCAN single point with band energies, 6 runs (10 atoms, 288 k-points): from 11 s (bands at 128 k-points) to 22 s (bands at 795 k-points) on 16 vCPUs (AMD EPYC), summing to 1.7 min.", "BoltzTraP2, band interpolation and Boltzmann transport, 4 runs (10 atoms, 9 bands): from 18 s (56 irreducible k-points) to 33 s (795 irreducible k-points) on 4 vCPUs (AMD EPYC), summing to 93 s.", "Together these used 34 vCPU-minutes."]}}